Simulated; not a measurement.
{"formula": "CrSb2", "space_group": "Pnnm", "property": "the band gap in the modified Becke–Johnson potential, a semilocal stand-in for a hybrid", "method": {"name": "the mBJ potential, starting from the crystal as relaxed in r²SCAN", "program": "VASP 6.6.1", "run_in": "mBJ", "in_general": "Tran and Blaha's potential (2009) is made for gaps. It is self-consistent on the ground state's structure and magnetic order, without spin–orbit coupling. In our tests against measured gaps, it erred by 0.2 eV without bias for 29 common s–p semiconductors, where r²SCAN was 0.55 too low. mBJ averaged 0.7 too low for wide-gap insulators, 0.4 for empty d shells and 1.3 for copper(I). Open d shells can be far off. VASP gives the potential and its levels, and our own scripts find the band edges.", "caveats": ["The authors of mBJ fitted its two parameters to the measured band gaps of 23 solids, and this crystal may have been among them."]}, "values": {"band_gap_in_mBJ_in_eV": 0, "excess_of_the_least_direct_gap_over_the_band_gap_in_mBJ_in_eV": null}, "structure": {"cell": {"a": 6.085, "b": 6.952, "c": 3.323}, "sites": [["Cr", "2a", 0, 0, 0], ["Sb", "4g", 0.1767, 0.3648, 0]], "relaxed_in": "r²SCAN", "starting_structure": "a measured one from the Crystallography Open Database"}, "notes_on_the_results": {"notes": ["Band gap in mBJ, by VASP, on the structure and in the magnetic order that r²SCAN gave: none, or under 0.05 eV, as the valence and conduction bands touch or nearly do. It keeps the ground state's symmetry and order of moments, so a gapped state with the orbitals or the charges ordered otherwise would be missed.", "The potential's strength c, which follows from the cell's mean of |∇ρ|/ρ, is 1.16. Becke and Johnson's own potential has c = 1.", "Band gap in r²SCAN itself, by our DFT code in the ground state: none, as the valence and conduction bands overlap, by at least 0.36 eV.", "Moments within atomic spheres in mBJ: Cr 2.57 μB (r²SCAN has 3.09)."]}, "run_times": {"this_calculation": ["VASP, mBJ ground state and band-edge search, including its r²SCAN start (12 atoms, 100 k-points, spin-polarised): 33 min on 16 vCPUs (Intel Xeon)."]}}